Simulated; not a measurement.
{"step": "H2O* → OH* + H*", "covered_by": "O*, 10 in the cell, or 9.7 a nm²", "face": "Ir(111)", "about": "Part of a network of reactions for the thermal atomic layer deposition of Ir on itself. The slab was cut from the crystal at rev-vdW-DF2's lattice (a = 3.859 Å), and is 11.1 Å thick, with its lowest 67% of atoms held. In rev-vdW-DF2's tests of this slab with Cl, CO and an adatom, a finer k-mesh than the energies' moved an energy of adsorption by up to 0.02 eV (1.0%), a wider cell (where the site was the same) by 0.05 eV (2.3%), and more held layers by 0.06 eV (2.9%), where the percentages are of those energies' mean size.", "method": "Plane-wave PAW DFT in our DFT code. rev-vdW-DF2 made the structures and vibrations, from starts that learned potentials proposed, and r²SCAN+rVV10, optB88-vdW and RPBE are single points on those structures. optB88-vdW is close kin to rev-vdW-DF2, so their agreement shows little. RPBE has no dispersion, so it binds large fragments too weakly, to the slab and to each other. A star marks what is adsorbed. Energies are electronic, with no zero-point energy unless they say so. PET-MAD ran with D3 dispersion. The slab is Ir96, with its lowest 64 atoms held, in a cell of 1.03 nm² by 27.5 Å, with a dipole correction. Its k-mesh is 2×2 shifted for structures and 3×3 shifted for energies, which are extrapolated from a Gaussian smearing of 0.2 eV. Each energy had a search for lower electronic states. rev-vdW-DF2's also tested for a magnet, and the other methods have spin only where it found one. In a bond or a structure the slab's atoms are marked (s) and the layer's (l), and z is from the slab's highest atom under the layer alone. Atoms count as bonded within 1.22 times the sum of their covalent radii plus 0.1 Å, and hollows of different stacking aren't told apart. Wavenumbers are with the slab held still, so by the reduced mass the stretch of a bond to one of its atoms is too low, by up to about half where that atom is much the lighter. The layer is held still too, so the stretch of a heavy atom's bond to one of its light atoms can be several times too low. The layer's copies are spectators, and whatever the equation names is added to them. Every structure has that same count, which stay whole on the slab but are arranged anew, and its energy is taken against the layer alone, as its own search arranged it, which needn't be the lowest way. What is added can squeeze the spectators into the rest of a small cell, which can cost more than on a wide face at this coverage. Only a metal atom that is added, bare or in a complex, may bond to spectators, and not if one of its ligands is their like. Any other bond to one counts as another species, and so as another step. Whether such a layer would form, or last at a process's temperature, isn't tested here. Each reactant and product is at its lowest found, in a cell of its own with the whole layer.", "the_layer_alone_in_rev-vdW-DF2": {"copies_by_their_bonds": {"O to 3 Ir": 10}}, "search": "The learned potential PET-MAD began 18 scans and 40 guesses with the bonds half made, tried tops in 64 further arrangements of the spectators, and refined the lowest. DFT tried 3 of its lowest paths, and a lower one may exist. Moves between sites, of the spectators too, are taken to be faster than the step.", "known_errors": ["Against 15 barriers of small molecules on Ru, Rh, Ir and NiAl, derived from measurements (three are those of functionals that match molecular beams, one of them RPBE), the mean absolute error was 0.41 eV (46% of the mean size) in rev-vdW-DF2, 0.50 (55%) in r²SCAN+rVV10, 0.35 (39%) in optB88-vdW and 0.16 (18%) in RPBE. On average rev-vdW-DF2 put the 7 from the gas 0.56 eV (77%) too low, the 5 splittings on the surface 0.29 eV (31%) too low and the 3 recombinations 0.28 eV (22%) too high. In rev-vdW-DF2, 29 differences between them of over 0.2 eV (0.87 on average) were 58% off, and 86% had the right sign. So rev-vdW-DF2 missed our pass mark (0.2 eV and 25%, with differences under 50% off and 85% right in sign). RPBE met it. Trends between faces are barely tested. No measured case had a halogen, a precursor or a large ligand, or was on Mo or a silicide.", "That check is of clean faces. Among spectators only two values were checked, water's binding among O on Ru and CO's barrier to burning among O on Rh (with 0.44 of a layer, against the measured 0.5), and the mean absolute error was 0.18 eV (20% of the mean size) in rev-vdW-DF2, 0.33 (37%) in r²SCAN+rVV10, 0.18 (21%) in optB88-vdW and 0.27 (30%) in RPBE. These are too few for a pass.", "A lower arrangement may exist. A fragment that is no step's reactant has seldom had such a start.", "Of 161 random states and tops on covered faces, a search twice as long from another seed found one lower by over 0.1 eV for 29 (18%), by 1.12 eV at most, and only a higher one for 25. It found one for 1 of the 2 that had none.", "In 14 random cases with no spin in the narrower cells, VASP's r²SCAN+rVV10 gave the saddles' heights over their two ends within 0.008 eV of this program's on average (1.0% of their mean size), and 0.04 eV at worst."], "outcome": "The top is a saddle that was converged on DFT's forces, with a negative curvature along its mode. DFT relaxations from its two sides gave the structures before and after it. Those could stop at 0.05 eV/Å, so either may be a shelf and no true minimum.", "top_above_the_reactants_eV": {"covered": {"rev-vdW-DF2": 1.25, "r²SCAN+rVV10": 1.32, "optB88-vdW": 1.3, "RPBE": 1.35, "range": "0.10 eV, 8% of their mean size (0.07 eV without RPBE)"}, "clean": {"rev-vdW-DF2": 0.79, "r²SCAN+rVV10": 0.86, "optB88-vdW": 0.81, "RPBE": 0.87}}, "top_above_the_free_molecule_eV": {"covered": {"rev-vdW-DF2": 0.93, "r²SCAN+rVV10": 0.78, "optB88-vdW": 0.98, "RPBE": 1.55, "range": "0.77 eV, 73% of their mean size (0.20 eV without RPBE)", "signs": "agree"}, "clean": {"rev-vdW-DF2": 0.26, "r²SCAN+rVV10": 0.16, "optB88-vdW": 0.28, "RPBE": 0.79}}, "top_above_the_products_eV": {"covered": {"rev-vdW-DF2": 0.27, "r²SCAN+rVV10": 0.35, "optB88-vdW": 0.29, "RPBE": 0.29, "range": "0.08 eV, 27% of their mean size (0.08 eV without RPBE)"}, "clean": {"rev-vdW-DF2": 0.56, "r²SCAN+rVV10": 0.68, "optB88-vdW": 0.57, "RPBE": 0.49}}, "reaction_energy_eV": {"covered": {"rev-vdW-DF2": 0.98, "r²SCAN+rVV10": 0.97, "optB88-vdW": 1.01, "RPBE": 1.06, "range": "0.09 eV, 9% of their mean size (0.04 eV without RPBE)", "signs": "agree"}, "clean": {"rev-vdW-DF2": 0.23, "r²SCAN+rVV10": 0.18, "optB88-vdW": 0.23, "RPBE": 0.38}}, "rise_of_the_top_from_the_clean_face_eV": {"rev-vdW-DF2": 0.67, "r²SCAN+rVV10": 0.62, "optB88-vdW": 0.69, "RPBE": 0.76, "range": "0.14 eV, 20% of their mean size (0.07 eV without RPBE)", "signs": "agree"}, "rates": {"about": "By transition-state theory, at kT/h over the highest in free energy of the top and the two sides, with no tunnelling, diffusion or count of equivalent paths. Where two fragments meet, a constant is per site, and is to be multiplied by both coverages. The adsorbate's atoms vibrate harmonically on a rigid slab, with imaginary modes and those under 50 cm⁻¹ raised to that, which understates the entropy of what is loosely bound. They leave out the layer's own vibrations and the entropy of its arrangements.", "°C": [200, 300, 400], "forward": {"rev-vdW-DF2_zero_point_change_to_the_top_eV": -0.17, "rev-vdW-DF2_prefactor_over_the_top_at_300_°C_per_s": "1.7e+12", "log10_rate_constant_per_s": {"rev-vdW-DF2": [0.7, 2.7, 4.1], "r²SCAN+rVV10": [-0.1, 2.1, 3.6], "optB88-vdW": [0.1, 2.2, 3.7], "RPBE": [-0.4, 1.8, 3.4], "range": [1.1, 0.9, 0.7], "range_without_RPBE": [0.8, 0.6, 0.5]}}, "backward": {"rev-vdW-DF2_zero_point_change_to_the_top_eV": -0.04, "rev-vdW-DF2_prefactor_over_the_top_at_300_°C_per_s": "2.3e+12", "log10_rate_constant_per_s": {"rev-vdW-DF2": [9.9, 10.3, 10.6], "r²SCAN+rVV10": [9.0, 9.6, 10.0], "optB88-vdW": [9.7, 10.1, 10.5], "RPBE": [9.7, 10.2, 10.5], "range": [0.9, 0.7, 0.6], "range_without_RPBE": [0.9, 0.7, 0.6]}}, "from_the_gas": {"about": "Of an ideal gas that is trapped at every collision, and then either leaves or takes this step, on 15 sites a nm². It assumes a free way to where the path begins, which may be a ready hole in the layer, so the real chance may be orders of magnitude lower.", "collisions_per_site_and_s_at_10_Pa": [19000.0, 17000.0, 16000.0], "log10_chance_per_collision_if_the_way_in_is_free": {"rev-vdW-DF2": [-12.5, -10.9, -9.7], "r²SCAN+rVV10": [-10.9, -9.6, -8.6], "optB88-vdW": [-13.0, -11.3, -10.1], "RPBE": [-19.1, -16.3, -14.3], "range": [8.2, 6.7, 5.7], "range_without_RPBE": [2.1, 1.7, 1.5]}}}, "in_rev-vdW-DF2": {"apart": {"H2O*": "O to 1 Ir", "H*": "H to 1 Ir", "OH*": "O to 1 Ir"}, "along_the_path": {"before": {"eV_against_the_top_on_the_structures_mesh": -1.05, "parting_O1–H3_Å": 0.98, "bonded": "O to 1 Ir"}, "top": {"eV_against_the_top_on_the_structures_mesh": 0.0, "parting_O1–H3_Å": 1.57, "bonded": "O to 1 Ir; H to 1 Ir"}, "after": {"eV_against_the_top_on_the_structures_mesh": -0.09, "parting_O1–H3_Å": 2.26, "bonded": "O to 1 Ir; H to 1 Ir"}}, "at_the_top": {"bonds_to_the_slab_Å": {"O1–Ir(s)": [2.06], "H3–Ir(s)": [1.69]}, "own_bonds_Å": {"O1–H2": 0.98}, "bader_charge_e": -0.18, "bader_charges_e": {"O1": -0.93, "H2": 0.56, "H3": 0.2}, "work_function_eV": {"the_layer_alone": 6.36, "with_it": 6.3}, "wavenumbers_cm-1": "494i 155 342 436 525 819 875 1333 3574", "to_the_nearest_spectators_Å": ["H3–O(l) 2.47", "H2–O(l) 2.50", "O1–O(l) 3.30"], "structure_Å": "O1 0.00 0.00 1.95; H2 -0.73 0.54 2.32; H3 -0.67 -1.33 1.45; Ir(s) 0.03 0.23 -0.10; Ir(s) -1.22 -2.06 0.03; O(l) -2.60 -2.86 1.26; O(l) -2.59 1.82 1.25; O(l) 2.68 1.78 1.21"}}, "notes": ["In RPBE the reactant lies above the free molecule at this structure, so barriers and rates from that state mean little there."], "run_times": ["a search for a fragment's layers with the learned potential PET-MAD (114 atoms): 1,346 s on 16 vCPUs (AMD EPYC).", "anneals by molecular dynamics, and relaxations with a learned potential, and not DFT (106 atoms): 139 s on one shared H100.", "relaxations with a learned potential, and not DFT (106 atoms): 1 s on one shared H100.", "rev-vdW-DF2 relaxation of a slab in our DFT code, 5 runs (106 atoms): 68 to 124 s each on 16 vCPUs (AMD EPYC, Intel Xeon).", "rev-vdW-DF2 single point on a slab in our DFT code, with a search for lower electronic states, 3 runs (106 to 109 atoms): 48 to 458 s each on 16 vCPUs (AMD EPYC).", "a search for a fragment's poses with the learned potential PET-MAD (99 atoms): 118 s on 16 vCPUs (AMD EPYC).", "a search for a step's saddles with the learned potential PET-MAD, 2 runs (99 to 109 atoms): 721 to 1,129 s each on 16 vCPUs (AMD EPYC).", "a search for a fragment's poses among spectators with the learned potential PET-MAD (109 atoms): 208 s on 16 vCPUs (AMD EPYC).", "rev-vdW-DF2 search for a saddle and its ends in our DFT code, with the learned potential PET-MAD choosing the steps (109 atoms): 1,462 s on 16 vCPUs (AMD EPYC).", "r²SCAN+rVV10 single point on a slab in our DFT code, with a search for lower electronic states, 2 runs (106 to 109 atoms): 225 s each on 16 vCPUs (AMD EPYC).", "optB88-vdW single point on a slab in our DFT code, with a search for lower electronic states, 2 runs (106 to 109 atoms): 71 to 78 s each on 16 vCPUs (AMD EPYC).", "RPBE single point on a slab in our DFT code, with a search for lower electronic states, 2 runs (106 to 109 atoms): 48 to 65 s each on 16 vCPUs (AMD EPYC).", "rev-vdW-DF2 force constants of an adsorbate by finite differences in our DFT code (109 atoms): 511 s on 16 vCPUs (AMD EPYC)."]}